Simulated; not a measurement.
{"formula": "K3Pr(PO4)2", "space_group": "P2_1/m", "property": "Raman spectrum", "method": {"name": "harmonic modes at Γ, from force constants, Born charges and Raman tensors by perturbation theory in r²SCAN, with Placzek's formula for a powder's areas at 532 nm and 300 K, off resonance", "program": "Our DFT code, with our own scripts for the modes, their symmetries and their areas", "known_error": "In our tests on 40 insulators, half of 110 measured Raman lines were met within 1.4%, and nine in ten within 7%; none of those crystals had an imaginary mode at Γ."}, "notes": ["Strongest means of largest area. Widths aren't calculated, and a narrow line may stand taller.", "Only a few kinds of bond are examined in naming a mode's motion, so it may also stretch others.", "Our tests of these vibrations against measurement had no crystal with a partly filled 4f shell in the core.", "The remaining notes are on the crystal's structure and ground state.", "Pr is calculated as trivalent, with its 4f electrons held in the core, so their moment and levels are left out. Its PAW file is pslibrary's, regenerated with an added f projector that was set by agreement with VASP.", "Pr's filled 4f level can really lie above the anions' bands, and narrow the gap greatly.", "The gap in r²SCAN is usually too narrow, unless a real 4f level lies inside it."], "caution": "Some of these results are doubtful; see the notes after them.", "structure": {"cell": {"a": 7.459, "b": 5.655, "c": 9.596, "beta": 90.76}, "sites": [["K", "2e", 0.0085, 0.25, 0.1897], ["K", "2e", 0.3003, 0.25, 0.9171], ["K", "2e", 0.8625, 0.25, 0.5951], ["Pr", "2e", 0.5073, 0.25, 0.2932], ["P", "2e", 0.3005, 0.25, 0.5749], ["P", "2e", 0.7374, 0.25, 0.9148], ["O", "2e", 0.216, 0.25, 0.4265], ["O", "2e", 0.5063, 0.25, 0.5576], ["O", "2e", 0.6805, 0.25, 0.0694], ["O", "2e", 0.9408, 0.25, 0.901], ["O", "4f", 0.2421, 0.0268, 0.6548], ["O", "4f", 0.3418, 0.5276, 0.1578]], "relaxed_in": "r²SCAN", "starting_structure": "a calculated one from the Materials Project"}, "values": {"lines_allowed_by_symmetry": 42, "strongest_line_cm-1": null, "strongest_line_percent_of_area": null, "strongest_line_efficiency_1e-9_per_cm_per_sr": null, "total_efficiency_1e-9_per_cm_per_sr": null, "lines": [{"frequency_cm-1": 71, "symmetry": "Ag", "area_percent_of_strongest": null, "kinetic_energy_and_motion": "O 42%, Pr 30%, K 23%"}, {"frequency_cm-1": 76, "symmetry": "Bg", "area_percent_of_strongest": null, "kinetic_energy_and_motion": "Pr 76%, O 17%"}, {"frequency_cm-1": 86, "symmetry": "Bg", "area_percent_of_strongest": null, "kinetic_energy_and_motion": "K 50%, O 48%"}, {"frequency_cm-1": 96, "symmetry": "Bg", "area_percent_of_strongest": null, "kinetic_energy_and_motion": "K 64%, O 32%"}, {"frequency_cm-1": 107, "symmetry": "Ag", "area_percent_of_strongest": null, "kinetic_energy_and_motion": "K 64%, Pr 25%"}, {"frequency_cm-1": 111, "symmetry": "Ag", "area_percent_of_strongest": null, "kinetic_energy_and_motion": "K 92%"}, {"frequency_cm-1": 121, "symmetry": "Bg", "area_percent_of_strongest": null, "kinetic_energy_and_motion": "K 70%, O 24%"}, {"frequency_cm-1": 122, "symmetry": "Ag", "area_percent_of_strongest": null, "kinetic_energy_and_motion": "K 50%, O 21%, Pr 18%"}, {"frequency_cm-1": 132, "symmetry": "Ag", "area_percent_of_strongest": null, "kinetic_energy_and_motion": "K 75%, Pr 17%"}, {"frequency_cm-1": 136, "symmetry": "Ag", "area_percent_of_strongest": null, "kinetic_energy_and_motion": "K 73%, Pr 19%"}, {"frequency_cm-1": 142, "symmetry": "Bg", "area_percent_of_strongest": null, "kinetic_energy_and_motion": "O 62%, K 34%; turns PO₄ groups"}, {"frequency_cm-1": 152, "symmetry": "Ag", "area_percent_of_strongest": null, "kinetic_energy_and_motion": "O 47%, K 35%, Pr 17%"}, {"frequency_cm-1": 153, "symmetry": "Bg", "area_percent_of_strongest": null, "kinetic_energy_and_motion": "O 88%; turns PO₄ groups"}, {"frequency_cm-1": 160, "symmetry": "Ag", "area_percent_of_strongest": null, "kinetic_energy_and_motion": "K 59%, O 29%"}, {"frequency_cm-1": 163, "symmetry": "Bg", "area_percent_of_strongest": null, "kinetic_energy_and_motion": "O 49%, K 45%"}, {"frequency_cm-1": 176, "symmetry": "Ag", "area_percent_of_strongest": null, "kinetic_energy_and_motion": "K 50%, O 30%"}, {"frequency_cm-1": 179, "symmetry": "Bg", "area_percent_of_strongest": null, "kinetic_energy_and_motion": "O 70%, P 17%"}, {"frequency_cm-1": 179, "symmetry": "Ag", "area_percent_of_strongest": null, "kinetic_energy_and_motion": "O 54%, K 26%, P 17%"}, {"frequency_cm-1": 202, "symmetry": "Ag", "area_percent_of_strongest": null, "kinetic_energy_and_motion": "O 49%, K 25%, P 16%; shifts PO₄ groups"}, {"frequency_cm-1": 205, "symmetry": "Bg", "area_percent_of_strongest": null, "kinetic_energy_and_motion": "O 62%, K 17%"}, {"frequency_cm-1": 205, "symmetry": "Ag", "area_percent_of_strongest": null, "kinetic_energy_and_motion": "O 62%, P 17%"}, {"frequency_cm-1": 225, "symmetry": "Ag", "area_percent_of_strongest": null, "kinetic_energy_and_motion": "O 64%, P 25%; shifts PO₄ groups"}, {"frequency_cm-1": 233, "symmetry": "Bg", "area_percent_of_strongest": null, "kinetic_energy_and_motion": "O 88%; turns PO₄ groups"}, {"frequency_cm-1": 240, "symmetry": "Ag", "area_percent_of_strongest": null, "kinetic_energy_and_motion": "O 51%, Pr 35%; stretches Pr–O"}, {"frequency_cm-1": 406, "symmetry": "Ag", "area_percent_of_strongest": null, "kinetic_energy_and_motion": "O 99%; bends PO₄ groups"}, {"frequency_cm-1": 407, "symmetry": "Bg", "area_percent_of_strongest": null, "kinetic_energy_and_motion": "O 100%; bends PO₄ groups"}, {"frequency_cm-1": 419, "symmetry": "Bg", "area_percent_of_strongest": null, "kinetic_energy_and_motion": "O 100%; bends PO₄ groups"}, {"frequency_cm-1": 440, "symmetry": "Ag", "area_percent_of_strongest": null, "kinetic_energy_and_motion": "O 99%; bends PO₄ groups"}, {"frequency_cm-1": 552, "symmetry": "Bg", "area_percent_of_strongest": null, "kinetic_energy_and_motion": "O 77%, P 23%; bends PO₄ groups"}, {"frequency_cm-1": 554, "symmetry": "Ag", "area_percent_of_strongest": null, "kinetic_energy_and_motion": "O 77%, P 23%; bends PO₄ groups"}, {"frequency_cm-1": 564, "symmetry": "Ag", "area_percent_of_strongest": null, "kinetic_energy_and_motion": "O 74%, P 26%; bends PO₄ groups"}, {"frequency_cm-1": 569, "symmetry": "Ag", "area_percent_of_strongest": null, "kinetic_energy_and_motion": "O 77%, P 23%; bends PO₄ groups"}, {"frequency_cm-1": 582, "symmetry": "Bg", "area_percent_of_strongest": null, "kinetic_energy_and_motion": "O 69%, P 30%; bends PO₄ groups"}, {"frequency_cm-1": 604, "symmetry": "Ag", "area_percent_of_strongest": null, "kinetic_energy_and_motion": "O 82%, P 17%; bends PO₄ groups"}, {"frequency_cm-1": 930, "symmetry": "Ag", "area_percent_of_strongest": null, "kinetic_energy_and_motion": "O 100%; stretches P–O symmetrically"}, {"frequency_cm-1": 966, "symmetry": "Ag", "area_percent_of_strongest": null, "kinetic_energy_and_motion": "O 92%; stretches P–O"}, {"frequency_cm-1": 976, "symmetry": "Bg", "area_percent_of_strongest": null, "kinetic_energy_and_motion": "O 59%, P 41%; stretches P–O antisymmetrically"}, {"frequency_cm-1": 989, "symmetry": "Ag", "area_percent_of_strongest": null, "kinetic_energy_and_motion": "O 64%, P 36%; stretches P–O antisymmetrically"}, {"frequency_cm-1": 1017, "symmetry": "Ag", "area_percent_of_strongest": null, "kinetic_energy_and_motion": "O 56%, P 44%; stretches P–O antisymmetrically"}, {"frequency_cm-1": 1018, "symmetry": "Bg", "area_percent_of_strongest": null, "kinetic_energy_and_motion": "O 55%, P 45%; stretches P–O antisymmetrically"}, {"frequency_cm-1": 1043, "symmetry": "Ag", "area_percent_of_strongest": null, "kinetic_energy_and_motion": "O 55%, P 45%; stretches P–O antisymmetrically"}, {"frequency_cm-1": 1102, "symmetry": "Ag", "area_percent_of_strongest": null, "kinetic_energy_and_motion": "O 56%, P 44%; stretches P–O antisymmetrically"}], "optical_modes_by_where_symmetry_allows_them": {"Raman": "26Ag + 16Bg", "infrared": "15Au + 24Bu"}, "mean_electronic_permittivity": 2.73}, "ground_state": {"method": "r²SCAN", "program": "our DFT code", "energy_above_hull_meV_per_atom": 0, "magnetic_order_without_4f_moments": "none"}, "notes_on_the_results": {"notes": ["By the unsettled areas, the line of largest area, at 966 cm⁻¹ and of symmetry Ag, has an efficiency of 23.1 × 10⁻⁹ per cm and steradian, and 13% of the area of all the lines. Together, they have 178 × 10⁻⁹ per cm and steradian.", "The line at 976 cm⁻¹ is 96% as strong as the strongest, so a small error could make them change places.", "No strongest line or area counts as a value, since the structure is unstable as calculated.", "In the vibration at 966 cm⁻¹, with the largest move of an atom taken as 0.1 Å, the first-order changes of length include 0.00 to +0.13 Å for P–O (1.52 to 1.55 Å long, and changing most at 1.55), −0.10 to 0.00 Å for Pr–O (2.37 to 2.54 Å long, and changing most at 2.52) and −0.06 to +0.02 Å for K–O (2.68 to 3.17 Å long, and changing most at 2.68).", "For the three strongest lines by the unsettled areas, the sites with at least 15% of the kinetic energy are: O3 (50%), O6 (25%) and O4 (17%) in the Ag line at 966 cm⁻¹; O6 (58%) and P2 (41%) in the Bg line at 976 cm⁻¹; O5 (48%), O1 (26%) and O2 (26%) in the Ag line at 930 cm⁻¹. An element's sites are numbered in the structure's order.", "An imaginary frequency means that in r²SCAN the crystal would distort along that vibration. Moving the atoms along the vibration at 61i cm⁻¹ would lower the space group to P2_1.", "An imaginary mode, Au at 61i cm⁻¹, isn't Raman-active, and so isn't among the lines.", "Its harmonic spectrum, by frozen waves, has a mode of 61i cm⁻¹ at Γ, so the crystal may distort at 0 K, and all of this is for the undistorted structure."]}, "run_times": {"this_property": ["Our DFT code, r²SCAN DFPT Γ-point phonons, permittivity and Born charges with their ground state (28 atoms, 24 k-points): 25 min on 16 vCPUs (Intel Xeon).", "Our DFT code, r²SCAN DFPT Raman tensors and χ⁽²⁾ with their ground state (28 atoms, 18 k-points, 32-point k-mesh for the field's response in a reduced basis): 27 min on 16 vCPUs (Intel Xeon).", "Together these used 14 vCPU-hours."]}}